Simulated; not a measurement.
{"formula": "AmP3O9", "space_group": "C222_1", "property": "effective masses", "method": {"name": "r²SCAN without spin–orbit coupling or phonons, as the bare bands' conductivity masses, averaged over each edge's carriers at 300 K", "program": "The DFT code and BoltzTraP2 26.3.1"}, "notes": ["A carrier's mass is the harmonic mean over directions.", "The distance to the next band is the least at one k-point, among the states within 0.1 eV of the edge.", "The moments are held in their order, which a real crystal may have lost at 300 K. Another order, even of nearly the same energy, can halve or double a heavy mass.", "Values are capped at 50 mₑ. A heavier mass is only rough, and the interpolation's noise can make it far too light.", "In reality an actinide's 5f bands are much changed by spin–orbit coupling and by correlation, which are left out, so the figures for any edge that is made of them are only a rough guide.", "Coordinates of k are in the reciprocal axes of the conventional cell.", "The remaining notes are on the crystal's structure and ground state.", "Nearly all the compounds of Am from which the hull is built are copies of like elements' compounds, so a missing competing phase is likelier than usual.", "A partly filled 5f shell has several states in r²SCAN, and a calculation can end in one that is up to 0.1 eV per atom above the lowest, with another gap and another ranking of the magnetic orders. In our tests against measurement, r²SCAN bound trivalent americium too weakly, by about 0.8 eV for each Am atom, and tetravalent by 0.4. So it can make americium divalent where it really isn't.", "The ground state's moments on americium are the spins alone, without the orbital moments that spin–orbit coupling brings. In trivalent americium, the usual kind, the orbital moment cancels the spin, so americium may really have no moment.", "r²SCAN puts the filled 5f levels of americium too high and the empty ones too low, so the real gap may be much wider than r²SCAN's, as it was by 1.5 to 2 eV in our tests of three dioxides.", "With spin–orbit coupling a gap in r²SCAN is usually too narrow, so it needn't be nearer the real one than the gap without.", "r²SCAN can choose the wrong magnetic order, or give one to a crystal that really has none."], "caution": "Some of these results are doubtful; see the notes after them.", "structure": {"cell": {"a": 8.554, "b": 11.169, "c": 7.33}, "sites": [["Am", "4a", 0.1253, 0, 0], ["P", "4a", 0.7458, 0, 0], ["P", "8c", 0.0117, 0.3242, 0.5471], ["O", "4b", 0, 0.6247, 0.25], ["O", "8c", 0.0179, 0.1938, 0.959], ["O", "8c", 0.1345, 0.3909, 0.0451], ["O", "8c", 0.1578, 0.3712, 0.4648], ["O", "8c", 0.1577, 0.0211, 0.3318]], "relaxed_in": "r²SCAN", "starting_structure": "a guess, made by putting other elements into another crystal's structure, with its cell estimated from like compounds, by learned potentials and a fit to DFT's volumes"}, "values": {"electron_mass_mₑ": "over 50", "electron_masses_by_direction_mₑ": {"along b": "over 50", "along a": "over 50", "along c": "over 50"}, "electron_density_of_states_mass_mₑ": 18, "effective_density_of_conduction_states_at_300_K_per_cm3": 1.9e+21, "conduction_bottom_at": "zone-boundary point k = (0, 1, 0)", "distance_to_the_next_conduction_band_of_its_spin_eV": 2.51, "hole_mass_mₑ": 49, "hole_masses_by_direction_mₑ": {"along c": 34, "along b": 49, "along a": "over 50"}, "hole_density_of_states_mass_mₑ": 15, "effective_density_of_valence_states_at_300_K_per_cm3": 1.5e+21, "valence_top_at": "zone-boundary point k = (0, 0, 0.5)", "distance_to_the_next_valence_band_of_its_spin_eV": 0.11}, "ground_state": {"method": "r²SCAN", "program": "dft", "energy_above_hull_meV_per_atom": 0, "magnetic_order": "antiferromagnetic", "kind_of_order_is_decided_in_this_method": false}, "notes_on_the_results": {"notes": ["Electrons, whose edge lies at the zone-boundary point k = (0, 1, 0): 65 mₑ along b, 67 along a and 150 along c, with a harmonic mean of 81. Their density-of-states mass, with all bands and valleys, is 17.6 mₑ. At the edge's own wavevector, the next band of its spin lies 2.51 eV higher. Among the states within 0.1 eV of the edge, that vertical distance is no smaller.", "Holes, whose edge lies at the zone-boundary point k = (0, 0, 0.5): 33.5 mₑ along c, 48.8 along b and 93 along a, with a harmonic mean of 49.1. Their density-of-states mass, with all bands and valleys, is 15.0 mₑ. At the edge's own wavevector, the next band of its spin lies 0.18 eV lower. Among the states within 0.1 eV of the edge, that vertical distance falls to about 0.11 eV.", "The gap of these bands, 0.73 eV, is well under HSE06's, 3.61, so their edges may be other states than the real ones, or have other shapes.", "The remaining notes are on the crystal's structure and ground state.", "The magnetic order is undecided, since the lowest states are too close to rank with confidence."], "on_the_method": {"known_error": "We have no test on magnets or on bands as narrow as its electrons' and holes', whose masses depend strongly on the functional, and whose real carriers often hop as small polarons."}}, "run_times": {"this_property": ["r²SCAN single point with band energies, 4 runs (26 atoms, 128 k-points, spin-polarised): from 2.8 min (bands at 43 k-points) to 8.4 min (bands at 320 k-points) on 16 vCPUs (Intel Xeon), summing to 22 min.", "BoltzTraP2, band interpolation and Boltzmann transport (26 atoms, 10 bands, 48 irreducible k-points): 4 s on 4 vCPUs (Intel Xeon).", "Together these used 5.9 vCPU-hours."]}}